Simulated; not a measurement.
{"formula": "RbCu2MnCl8", "space_group": "P-1", "property": "electric field gradients and quadrupole couplings", "method": {"name": "r²SCAN+U+rVV10 (U = 3 eV on Cu and 1.7 eV on Mn)", "program": "dft", "known_error": "In our tests on 74 crystals, none a known magnet or with a U, 83 quadrupole couplings lay typically 10% from the measured ones, but small ones can be far off, and in four salts with nearly degenerate d orbitals Fe's Mössbauer splittings were mostly 1.6 to 3 times too large."}, "notes": ["The gradients are for atoms at rest. Vzz is the tensor's principal value of largest size. A coupling is the size of eQVzz/h, for the isotope's tabulated quadrupole moment Q (Stone, IAEA, INDC(NDS)-0833, 2021). A site's number counts its element's sites in the structure's order.", "The gradients are those of the magnetic state, whose order, uneven filling of the orbitals or slight distortion can give a site a gradient or an asymmetry that the structure's symmetry forbids. Where it makes a site's atoms differ, the largest is given. An NQR line leaves out the hyperfine field of that order, which would split it.", "The remaining notes are on the crystal's structure and ground state.", "In our tests on five chlorides and bromides, the gap in r²SCAN with a U was up to 1.5 eV too narrow.", "r²SCAN+U+rVV10 can choose the wrong magnetic order, or give one to a crystal that really has none.", "Where Cu is beyond divalent, the gap and the moments can be false: r²SCAN with a U gave both to LaCuO₃, whose films are paramagnetic metals (Wang et al., arXiv:2504.07369, 2025)."], "caution": "Some of these results are doubtful; see the notes after them.", "structure": {"cell": {"a": 5.83, "b": 6.333, "c": 8.513, "alpha": 73.73, "beta": 76.91, "gamma": 85.37}, "sites": [["Rb", "1a", 0, 0, 0], ["Cu", "2i", 0.5392, 0.5005, 0.7963], ["Mn", "1g", 0, 0.5, 0.5], ["Cl", "2i", 0.1351, 0.5256, 0.764], ["Cl", "2i", 0.2573, 0.7682, 0.3292], ["Cl", "2i", 0.2979, 0.2469, 0.4503], ["Cl", "2i", 0.4696, 0.2452, 0.0514]], "relaxed_in": "r²SCAN+U+rVV10 (U = 3 eV on Cu and 1.7 eV on Mn)", "starting_structure": "a calculated one from the Alexandria database"}, "values": {"sites": {"Rb": {"Vzz_1e21_V_per_m2": 3.33, "asymmetry": 0.44, "isotope": "87Rb", "quadrupole_coupling_size_MHz": 10.8, "highest_NQR_line_MHz": 5.54}, "Cu": {"Vzz_1e21_V_per_m2": -18.3, "asymmetry": 0.83, "Vzz_axis": "towards a neighbouring Cl", "isotope": "63Cu", "quadrupole_coupling_size_MHz": 97.3, "highest_NQR_line_MHz": 54.0}, "Mn": {"Vzz_1e21_V_per_m2": -4.38, "asymmetry": 0.2, "isotope": "55Mn", "quadrupole_coupling_size_MHz": 34.9, "highest_NQR_line_MHz": 10.4}, "Cl1": {"Vzz_1e21_V_per_m2": 8.49, "asymmetry": 0.45, "isotope": "35Cl", "quadrupole_coupling_size_MHz": 16.8, "highest_NQR_line_MHz": 8.66}, "Cl2": {"Vzz_1e21_V_per_m2": -13.5, "asymmetry": 0.54, "isotope": "35Cl", "quadrupole_coupling_size_MHz": 26.7, "highest_NQR_line_MHz": 14.0}, "Cl3": {"Vzz_1e21_V_per_m2": -15.7, "asymmetry": 0.24, "isotope": "35Cl", "quadrupole_coupling_size_MHz": 31.0, "highest_NQR_line_MHz": 15.6}, "Cl4": {"Vzz_1e21_V_per_m2": -11.9, "asymmetry": 0.41, "isotope": "35Cl", "quadrupole_coupling_size_MHz": 23.5, "highest_NQR_line_MHz": 12.0}}}, "ground_state": {"method": "r²SCAN+U+rVV10", "program": "dft", "energy_above_hull_meV_per_atom": 58, "magnetic_order": "antiferromagnetic"}, "notes_on_the_results": {"notes": ["By Löwdin's projections, Cu's d orbitals hold 9.40 electrons, and dxy + dx²−y² − (dxz + dyz)/2 − dz² is −0.51, with z along the axis of Vzz. These counts move charge from anions to cations, so they compare only between sites with like neighbours, and to about 0.03 electron. A positive imbalance makes Vzz more positive, but uneven p orbitals, which aren't counted, often outweigh it.", "Where the asymmetry is near 1, Vzz's sign and axis say little.", "The remaining notes are on the crystal's structure and ground state.", "The crystal's relaxation moved far from the starting structure.", "The electrons with a U may settle in several states, and this is the lowest that a search found in this cell."]}, "run_times": {"this_property": ["r²SCAN+U+rVV10 single point with electric field gradients (24 atoms, 72 k-points, spin-polarised): 93 s on 16 vCPUs (Intel Xeon).", "r²SCAN+U+rVV10 single point (24 atoms, 72 k-points, spin-polarised): 58 s on 16 vCPUs (AMD EPYC).", "Together these used 40 vCPU-minutes."]}}